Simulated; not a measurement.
{"formula": "Cd2GeAs4", "space_group": "Pnma", "property": "electronic permittivity and Born charges", "method": {"name": "HSE06 perturbation theory, with the ions held, on the structure from r²SCAN", "program": "dft", "known_error": "In our tests of HSE06 on 19 crystals without moments, the electronic permittivity was typically 2% from the measured one, and at worst 35% too low."}, "notes": ["Those differ slightly, which adds to the error of any difference between the runs, and can by itself fail a check.", "The structure's stability wasn't tested in HSE06."], "caution": "Some of these results are doubtful; see the notes after them.", "structure": {"cell": {"a": 7.292, "b": 7.466, "c": 12.738}, "sites": [["Cd", "8d", 0.0948, 0.021, 0.1298], ["Ge", "4c", 0.4184, 0.25, 0.9184], ["As", "4c", 0.0942, 0.25, 0.9622], ["As", "4c", 0.1103, 0.25, 0.4219], ["As", "8d", 0.0439, 0.5108, 0.6749]], "relaxed_in": "r²SCAN", "starting_structure": "a measured one from the Crystallography Open Database"}, "values": {"electronic_permittivity": null, "refractive_index": null, "principal_refractive_indices": null, "birefringence": null, "reflectance_below_the_gap": null, "electronic_polarisability_Å3_per_formula_unit": null, "electronic_permittivity_tensor": null, "born_charges_e": null}, "ground_state": {"method": "r²SCAN", "program": "dft", "energy_above_hull_meV_per_atom": 2, "magnetic_order": "none"}, "notes_on_the_results": {"notes": ["The numbers that follow are only as calculated, and are too unsure to count as results. The response to a field didn't converge with the k-points of our usual mesh, and no finer one was run.", "Electronic permittivity ε∞, with the ions held: 10.81 along a, 12.29 along b and 12.52 along c, with a mean of 11.87. Well below the gap and above the vibrations, the mean gives a refractive index of 3.445, and the birefringence is 0.251.", "Born charges in e, as means over directions: Cd +2.35 (principal values +1.56, +2.57 and +2.92), Ge +1.39 (principal values +0.61, +1.59 and +1.96), As1 −2.51 (principal values −3.06, −2.58 and −1.90), As2 −0.43 (principal values −0.76, −0.66 and +0.12), As3 −1.57 (principal values −1.85, −1.65 and −1.22).", "Where the gap without exact exchange is narrow or closed, as it is here, HSE06's electronic permittivity can be far off.", "The remaining notes are on the crystal's structure and ground state.", "In r²SCAN, a gap as narrow as this crystal's is often half the real one, or less."]}, "run_times": {"this_property": ["HSE06 single point (28 atoms, 18 k-points): 86 s on 16 vCPUs (AMD EPYC).", "HSE06 DFPT permittivity and Born charges with their ground state (28 atoms, 18 k-points): 5.6 h on 32 vCPUs (AMD EPYC).", "r²SCAN DFPT permittivity and Born charges with their ground state (28 atoms, 18 k-points): 8.2 min on 16 vCPUs (AMD EPYC).", "r²SCAN DFPT permittivity and Born charges with their ground state (28 atoms, 75 k-points, 196-point k-mesh for the density and further k-points of its own for the field's response): 18 min on 16 vCPUs (AMD EPYC).", "Together these used 188 vCPU-hours."]}}